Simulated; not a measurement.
{"formula": "TaNiRhPt", "space_group": "I-4m2", "property": "relaxed structure and formation energy", "method": {"name": "r²SCAN", "program": "dft", "known_error": "On alloys and other crystals with few anions or none in our tests, it missed measured formation enthalpies by 0.05 eV per atom and volumes by 1.5% on average. Its competing phases and elements may have used any of our builds. Put on one zero, their energies agreed within 0.13 meV per atom in nine of ten, but about one magnetic run in fifty ended in another state."}, "notes": ["A learned potential took the relaxation's first steps, and DFT finished it. No distortion of lower symmetry was looked for, except any that an order of spins or orbitals brings, so the crystal may be unstable against one.", "The values with spin–orbit coupling rest on a further run, with no atom moved. All the others leave it out.", "The hull is built from a list of measured and predicted phases of these elements, in the same method. Most of those were relaxed by a learned potential and then loosely by DFT, which in a few left the potential's cell as it was.", "In our tests the cohesive energies of 22 transition metals missed by 0.4 eV per atom on average, and a compound carries its elements' errors in proportion.", "The states at the Fermi level are averaged over about 0.1 eV.", "The formation energy is relative to bcc Ta, ferromagnetic fcc Ni, fcc Rh and fcc Pt.", "Our list of phases has no other structure of this formula, so none was compared."], "values": {"formation_energy_eV_per_atom": -0.6, "energy_above_hull_meV_per_atom": 31, "cohesive_energy_eV_per_atom": 6.53, "band_gap_eV": 0.0, "states_at_fermi_level_per_eV_per_atom": 0.7, "unenhanced_sommerfeld_coefficient_mJ_per_K2_per_mol_of_atoms": 1.65, "density_g_per_cm3": 15.76, "volume_Å3_per_atom": 14.16, "magnetic_order": "none", "formation_energy_with_spin_orbit_eV_per_atom": -0.603, "band_gap_with_spin_orbit_eV": 0.0, "states_at_fermi_level_with_spin_orbit_per_eV_per_atom": 0.71, "dimensions_of_bonding": 3, "is_polar": false, "nearest_neighbours_Å": {"Ni–Rh": 2.71, "Ta–Pt": 2.71, "Ta–Rh": 2.71}, "neighbours": {"Ta": "4 Rh at 2.71 Å, 4 Pt at 2.71 Å and 4 Ni at 2.73 Å [cuboctahedron]", "Ni": "4 Rh at 2.71 Å, 4 Pt at 2.71 Å and 4 Ta at 2.73 Å [cuboctahedron]", "Rh": "4 Ta at 2.71 Å, 4 Ni at 2.71 Å and 4 Pt at 2.73 Å [cuboctahedron]", "Pt": "4 Ta at 2.71 Å, 4 Ni at 2.71 Å and 4 Rh at 2.73 Å [cuboctahedron]"}, "shortest_distances_of_other_pairs_Å": {"Ta–Ta": 3.87, "Ni–Ni": 3.87, "Rh–Rh": 3.87, "Pt–Pt": 3.87}, "lowest_mixture_of_other_formulas": [{"formula": "TaNi2Pt", "space_group": "Pmn2_1", "share_of_atoms": 0.4, "formation_energy_eV_per_atom": -0.537, "structure_is_from": "our own calculations"}, {"formula": "Ta2Rh5Pt", "space_group": "Pbam", "share_of_atoms": 0.4, "formation_energy_eV_per_atom": -0.692, "structure_is_by_analogy": true}, {"formula": "TaNiPt2", "space_group": "Pmmn", "share_of_atoms": 0.2, "formation_energy_eV_per_atom": -0.699, "structure_is_from": "OQMD"}], "energy_above_that_mixture_meV_per_atom": 31}, "structure": {"cell": {"a": 3.865, "c": 7.581}, "sites": [["Ta", "2a", 0, 0, 0], ["Ni", "2b", 0, 0, 0.5], ["Rh", "2c", 0, 0.5, 0.25], ["Pt", "2d", 0, 0.5, 0.75]], "relaxed_in": "r²SCAN", "before_relaxation": {"source": "a calculated one from the Alexandria database", "space_group": "I-4m2", "cell": {"a": 3.906, "c": 7.633}, "sites": [["Ta", "2a", 0, 0, 0], ["Ni", "2b", 0, 0, 0.5], ["Rh", "2c", 0, 0.5, 0.25], ["Pt", "2d", 0, 0.5, 0.75]]}}, "notes_on_the_results": {"notes": ["No lower state came from starting with parallel or opposed spins."]}, "run_times": {"relaxation_and_ground_state": ["The learned potential PET-OMat, first guess at the structure, which DFT may not use (4 atoms): 12 s on 4 vCPUs (AMD EPYC).", "r²SCAN single point, 8 runs: from 5 s (4 atoms, 600 k-points, light settings) to 34 s (8 atoms, 300 k-points, spin-polarised, light settings) on 4 vCPUs (AMD EPYC), summing to 2.1 min.", "r²SCAN relaxation (4 atoms, 800 k-points, 4 steps): 14 s on 4 vCPUs (AMD EPYC).", "r²SCAN relaxation (4 atoms, 3,456 k-points, 4 steps): 11 s on 16 vCPUs (AMD EPYC).", "r²SCAN single point with band energies (4 atoms, 800 k-points, bands at 301 k-points): 17 s on 4 vCPUs (AMD EPYC).", "r²SCAN single point with density of states (4 atoms, 15×15×15 k-mesh): 25 s on 4 vCPUs (AMD EPYC).", "r²SCAN+SOC single point with density of states (4 atoms, 15×15×15 k-mesh): 25 s on 16 vCPUs (AMD EPYC).", "Together these used 23 vCPU-minutes."]}}